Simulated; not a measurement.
{"formula": "MnCoCuZn", "space_group": "F-43m", "property": "optical response and colour of a metal", "method": {"name": "r²SCAN", "program": "dft", "known_error": "In our tests on 21 metals, its reflectance near 633 nm missed the measured one by 4 percentage points in the median, but by 19 to 28 in copper, TiN and AuAl₂, and in an earlier test by 38 in VN."}, "notes": ["The spectrum is that of independent particles, without local fields or spin–orbit coupling. The free electrons' damping isn't calculated, but taken as 0.1 eV. The transitions between bands are smeared by 0.1 eV, and their lifetimes, which would smooth peaks and dips, are left out.", "A reflectance is a flat surface's at normal incidence, and the colour is that of its mirror reflection in daylight. They and ε are means over polarisations. The film is free-standing and has that mean ε, and the sunlight is AM1.5G. The sphere is far smaller than the wavelength, and a value for a range is a mean over photon energy. The dip is the lowest clear local minimum from 390 to 750 nm, and its place is only rough.", "r²SCAN puts the filled d bands of Cu too high, so any transitions from them begin too low, in a true metal by some tenths of an eV. These are the figures of the magnetic order that is given, and can change much with that order. The plasma energy and colour can be far off if the moments are false.", "The lowest plasmon is taken as the first energy at which ε₁ rises through zero with an ε₂ under 2, or under 5 if that zero is sharp. The strongest peak of energy loss can lie far higher. Over 8 eV ε₁ often grazes zero, so the plasmon can be many eV wide, and another zero could have counted. Its energy hasn't been tested against measurement.", "The remaining notes are on the crystal's structure and ground state.", "r²SCAN puts the magnetic metals Cr, Fe and Co too low in energy beside many of their compounds, so one that has been made can seem unstable, most of all where that element is among its competing phases.", "r²SCAN can give a metal moments that are too large, or that the real one lacks, and can choose the wrong order."], "values": {"unscreened_plasma_energy_of_free_electrons_eV": 6.39, "lowest_plasmon_eV": 14.39, "interband_onset_eV": null, "reflectance_percent": {"450 nm": 39, "550 nm": 57, "633 nm": 59, "650 nm": 61}, "permittivity_at_633_nm": {"ε1": -6.1, "ε2": 16}, "dip_in_reflectance": {"wavelength_nm": 430, "reflectance_percent": 35}, "interband_ε2": {"0.5 eV": 7.5, "0.75 eV": 10, "1 eV": 16, "1.25 eV": 18, "1.5 eV": 25, "2 eV": 15, "3 eV": 12, "5 eV": 6.2}, "plasmonic_quality_−ε1/ε2_at_633_nm": 0.39, "colour_CIELAB": {"L*": 80, "a*": -6, "b*": 15, "C*": 16}, "sunlight_absorbed_by_an_opaque_piece_percent": 38, "daylight_through_a_10_nm_film_percent": 29, "absorption_of_a_small_sphere_in_water_um2_per_um3": {"400 to 700 nm": 21, "700 to 1350 nm": 6.0}, "mean_interband_ε2_from_800_to_2500_nm": 15}, "structure": {"cell": {"a": 5.818}, "sites": [["Mn", "4a", 0, 0, 0], ["Co", "4c", 0.25, 0.25, 0.25], ["Cu", "4d", 0.75, 0.75, 0.75], ["Zn", "4b", 0.5, 0.5, 0.5]], "relaxed_in": "r²SCAN", "starting_structure": "a calculated one from the Open Quantum Materials Database"}, "ground_state": {"method": "r²SCAN", "program": "dft", "energy_above_hull_meV_per_atom": 73, "magnetic_order": "ferromagnetic"}, "notes_on_the_results": {"notes": ["The mean ε₁ first rises through zero at 2.77 eV, but with an ε₂ of 7.8 that is too damped to count as a plasmon. The lowest zero that is sharp, or has little loss, is the plasmon at 14.39 eV.", "Up to 8 eV, the mean ε₂ of the transitions between bands has local peaks of 26 at 1.6 eV, 14 at 3.2 eV, 7.5 at 5.6 eV and 6.4 at 6.8 eV. It is already over 1 at 0.3 eV, the lowest energy that is looked at, so no onset is given. A clear window, in which it stays under 1 just above the plasmon, is looked for only where the plasmon lies under 5 eV.", "Between 0.5 and 5 eV, a small sphere of it in water absorbs with its most prominent peak at 2.67 eV, where its cross-section for each volume is 35 μm² per μm³ and ε is −2.1 + 7.9i. By 5 eV that cross-section has risen further, to 76. The sphere's plasmon needs ε₁ near −3.5 and a small ε₂."]}, "run_times": {"this_property": ["r²SCAN single point with independent-particle optics (4 atoms, 16×16×16 k-mesh, 63 bands, k·p interpolation between the k-points, spin-polarised): 2.6 min on 4 vCPUs (Intel Xeon)."]}}